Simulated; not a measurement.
{"step": "CH3N* → CH3* + N*", "face": "RhAl(110)", "about": "Part of a network of reactions for the thermal atomic layer deposition of RhAl on itself. The slab was cut from the crystal at rev-vdW-DF2's lattice (a = 2.990 Å), and is 6.4 Å thick, with its lowest 50% of atoms held and Al and Rh outermost. In rev-vdW-DF2 it had the lowest surface energy of 8 endings of 5 low-index faces that aren't polar, each in its smallest cell, at chemical potentials midway between those of the film's equilibria with its two neighbouring solids. In rev-vdW-DF2's tests of this slab with Cl, CO and an adatom, a finer k-mesh than the energies' moved an energy of adsorption by up to 0.04 eV (2.3%), a wider cell (where the site was the same) by 0.009 eV (0.5%), and more held layers by 0.06 eV (3.7%), where the percentages are of those energies' mean size.", "method": "Plane-wave PAW DFT in our DFT code. rev-vdW-DF2 made the structures and vibrations, from starts that learned potentials proposed, and r²SCAN+rVV10, optB88-vdW and RPBE are single points on those structures. optB88-vdW is close kin to rev-vdW-DF2, so their agreement shows little, and RPBE has no dispersion, so it binds large fragments too weakly. A star marks what is adsorbed. Each fragment is alone in its cell on a clean face, where a film that grows is crowded and rough. Energies are electronic, with no zero-point energy unless they say so. The slab is Al32Rh32, with its lowest 32 atoms held, in a cell of 1.01 nm² by 22.5 Å, with a dipole correction. Its k-mesh is 2×2 shifted for structures and 3×3 for energies, which are extrapolated from a Gaussian smearing of 0.2 eV. Each energy had a search for lower electronic states. rev-vdW-DF2's also tested for a magnet, and the other methods have spin only where it found one. Wavenumbers are with the slab held still, so by the reduced mass the stretch of a bond to one of its atoms is too low, by up to about half where that atom is much the lighter. Reactants and products are each at their lowest found, and apart, from runs that aren't among those timed here. Atoms count as bonded within 1.22 times the sum of their covalent radii plus 0.1 Å, and hollows of different stacking aren't told apart.", "search": "The learned potential PET-MAD began 18 scans and 40 guesses with the bonds half made, and refined the lowest, which it also tried at 24 other places. Another learned potential climbed from 32 copies of the lowest tops. DFT tried 1 of the lowest paths, and a lower one may exist. Moves between sites and conformers are taken to be faster than the step. One calculator jumped between all these structures, which is the likely cause of any warning on its trajectory's energy.", "known_errors": ["Against 15 barriers of small molecules on Ru, Rh, Ir and NiAl, derived from measurements (three are those of functionals that match molecular beams, one of them RPBE), the mean absolute error was 0.41 eV (46% of the mean size) in rev-vdW-DF2, 0.50 (55%) in r²SCAN+rVV10, 0.35 (39%) in optB88-vdW and 0.16 (18%) in RPBE. On average rev-vdW-DF2 put the 7 from the gas 0.56 eV (77%) too low, the 5 splittings on the surface 0.29 eV (31%) too low and the 3 recombinations 0.28 eV (22%) too high. In rev-vdW-DF2, 29 differences between them of over 0.2 eV (0.87 on average) were 58% off, and 86% had the right sign. So rev-vdW-DF2 missed our pass mark (0.2 eV and 25%, with differences under 50% off and 85% right in sign). RPBE met it. Trends between faces are barely tested. No measured case had a halogen, a precursor or a large ligand, or was on Mo or a silicide.", "A random 162 steps were searched again on PET-MAD alone, about three times as hard and from another seed. In rev-vdW-DF2 its top was over 0.1 eV lower (about 14% of a typical barrier) in 24, and that much higher in 11. Only 10 of the lower ones were converged saddles that lead to the products, and those were at most 0.5 eV lower.", "As a test of the program alone, VASP made r²SCAN+rVV10 single points on the same structures for 1099 steps of smaller fragments without spin. Its barriers differed from our DFT code's by a mean 0.004 eV (0.6% of their mean size), and by at most 0.03."], "outcome": "The top is a saddle that was converged on DFT's forces, with a negative curvature along its mode. DFT relaxations from its two sides gave the structures before and after it. Those could stop at 0.05 eV/Å, so either may be a shelf and no true minimum.", "top_above_the_reactants_eV": {"rev-vdW-DF2": 1.95, "r²SCAN+rVV10": 1.99, "optB88-vdW": 1.97, "RPBE": 2.1, "range": "0.15 eV, 7% of their mean size (0.04 eV without RPBE)"}, "reaction_energy_eV": {"rev-vdW-DF2": 0.75, "r²SCAN+rVV10": 0.6, "optB88-vdW": 0.79, "RPBE": 0.98, "range": "0.38 eV, 49% of their mean size (0.19 eV without RPBE)", "signs": "agree"}, "rates": {"about": "By transition-state theory, at kT/h over the highest in free energy of the top and the two sides, with no tunnelling, diffusion or count of equivalent paths. Where two fragments meet, a constant is per site, and is to be multiplied by both coverages. The adsorbate's atoms vibrate harmonically on a rigid slab, with imaginary modes and those under 50 cm⁻¹ raised to that, which understates the entropy of what is loosely bound.", "°C": [200, 300, 400], "forward": {"rev-vdW-DF2_zero_point_change_to_the_top_eV": -0.1, "rev-vdW-DF2_prefactor_over_the_top_at_300_°C_per_s": "5.1e+12", "log10_rate_constant_per_s": {"rev-vdW-DF2": [-7.0, -3.5, -1.1], "r²SCAN+rVV10": [-7.5, -3.9, -1.4], "optB88-vdW": [-7.2, -3.7, -1.2], "RPBE": [-8.6, -4.9, -2.2], "range": [1.6, 1.4, 1.1], "range_without_RPBE": [0.5, 0.4, 0.3]}}, "backward": {"rev-vdW-DF2_zero_point_change_to_the_top_eV": 0.02, "rev-vdW-DF2_prefactor_over_the_top_at_300_°C_per_s": "6.9e+12", "log10_rate_constant_per_s": {"rev-vdW-DF2": [-0.2, 2.1, 3.7], "r²SCAN+rVV10": [-2.2, 0.5, 2.3], "optB88-vdW": [0.0, 2.3, 3.8], "RPBE": [0.6, 2.8, 4.3], "range": [2.8, 2.3, 2.0], "range_without_RPBE": [2.2, 1.8, 1.5]}}}, "in_rev-vdW-DF2": {"apart": {"CH3N*": "N to 2 Al and 1 Rh", "CH3*": "C to 1 Al and 2 Rh", "N*": "N to 2 Al and 2 Rh"}, "along_the_path": {"before": {"eV_against_the_top_on_the_structures_mesh": -2.01, "parting_C1–N5_Å": 1.47, "bonded": "N to 2 Al and 1 Rh"}, "top": {"eV_against_the_top_on_the_structures_mesh": 0.0, "parting_C1–N5_Å": 2.05, "bonded": "C to 1 Rh; N to 2 Al and 1 Rh"}, "after": {"eV_against_the_top_on_the_structures_mesh": -0.89, "parting_C1–N5_Å": 3.09, "bonded": "C to 1 Rh; N to 2 Al and 2 Rh"}}, "at_the_top": {"bonds_to_the_slab_Å": {"C1–Rh(s)": [2.28], "N5–Al(s)": [1.87, 1.87], "N5–Rh(s)": [2.12]}, "own_bonds_Å": {"C1–H2": 1.11, "C1–H3": 1.09, "C1–H4": 1.09}, "bader_charge_e": -1.48, "bader_charges_e": {"C1": -0.07, "H2": 0.03, "H3": 0.05, "H4": 0.05, "N5": -1.53}, "work_function_eV": {"clean": 5.05, "with_it": 4.71}, "d_band_centre_of_the_bonded_atoms_when_clean_eV": -1.61, "largest_move_of_a_slab_atom_Å": 0.2, "wavenumbers_cm-1": "530i 127 200 213 304 378 637 647 808 1105 1351 1370 2855 3051 3133", "structure_Å": "C1 0.00 0.00 2.14; H2 0.90 -0.64 2.11; H3 -0.83 -0.53 2.61; H4 0.23 0.96 2.60; N5 -1.28 0.90 0.81; Rh(s) 0.28 -0.20 -0.11; Al(s) -0.53 2.43 0.03; Al(s) -2.47 -0.31 0.03"}}, "run_times": ["a search for a fragment's poses with the learned potential PET-MAD (69 atoms): 220 s on 16 vCPUs (Intel Xeon).", "a search for a step's saddles with the learned potential PET-MAD (69 atoms): 574 s on 16 vCPUs (AMD EPYC).", "rev-vdW-DF2 search for a saddle and its ends in our DFT code, with the learned potential PET-MAD choosing the steps (69 atoms): 534 s on 16 vCPUs (Intel Xeon).", "rev-vdW-DF2 relaxation of a slab in our DFT code (64 atoms): 21 s on 16 vCPUs (AMD EPYC).", "rev-vdW-DF2 single point on a slab in our DFT code, with a search for lower electronic states, 3 runs (64 to 69 atoms): 12 to 428 s each on 16 vCPUs (AMD EPYC, Intel Xeon).", "r²SCAN+rVV10 single point on a slab in our DFT code, with a search for lower electronic states, 2 runs (64 to 69 atoms): 55 to 128 s each on 16 vCPUs (AMD EPYC, Intel Xeon).", "optB88-vdW single point on a slab in our DFT code, with a search for lower electronic states, 2 runs (64 to 69 atoms): 19 to 30 s each on 16 vCPUs (AMD EPYC).", "RPBE single point on a slab in our DFT code, with a search for lower electronic states, 2 runs (64 to 69 atoms): 16 to 42 s each on 16 vCPUs (AMD EPYC, Intel Xeon).", "searches for saddles and their ends with a learned potential, and not DFT (69 atoms): 42 s on one shared H100.", "rev-vdW-DF2 force constants of an adsorbate by finite differences in our DFT code (69 atoms): 245 s on 16 vCPUs (AMD EPYC)."]}